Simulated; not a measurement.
{"formula": "MnP4O12", "space_group": "Pbcn", "property": "band gap", "method": {"name": "HSE06, without phonons or spin–orbit coupling", "program": "dft", "known_error": "In our tests on 44 magnetic insulators of 3d metals, HSE06 missed the measured gap, mostly an edge of absorption, by 0.7 eV on average, and was usually too wide."}, "notes": ["HSE06's band edges were sought on its k-mesh, at points where the ground state's bands lie at or near their edges, and where its own levels pointed to a narrower gap. So a place that symmetry doesn't fix is usually taken from those bands, and is only rough.", "Excitations within a partly filled d shell can absorb light far below this gap.", "Coordinates of k are in the reciprocal axes of the conventional cell.", "The remaining notes are on the crystal's structure and ground state.", "r²SCAN+U can choose the wrong magnetic order, or give one to a crystal that really has none."], "caution": "The crystal's structure or ground state is in some doubt; see the notes after the results.", "structure": {"cell": {"a": 12.614, "b": 8.231, "c": 8.729}, "sites": [["Mn", "4c", 0, 0.1421, 0.25], ["P", "8d", 0.1461, 0.3143, 0.0031], ["P", "8d", 0.1493, 0.0415, 0.5162], ["O", "8d", 0.0622, 0.2991, 0.1271], ["O", "8d", 0.0625, 0.0291, 0.6348], ["O", "8d", 0.1257, 0.4091, 0.8663], ["O", "8d", 0.1211, 0.1442, 0.3788], ["O", "8d", 0.1846, 0.1316, 0.9623], ["O", "8d", 0.2485, 0.1219, 0.5933]], "relaxed_in": "r²SCAN+U (U = 1.7 eV on Mn)", "starting_structure": "a calculated one from the Materials Project"}, "values": {"band_gap_eV": 3.1, "gap_type": "direct", "valence_top_at": "near k = (0, 0, 0.37)", "conduction_bottom_at": "near k = (0, 0, 0.37)", "least_direct_gap_eV": 3.1, "sizes_of_the_largest_moments_within_atomic_spheres_μB": {"Mn": 2.57}}, "ground_state": {"method": "r²SCAN+U", "program": "dft", "energy_above_hull_meV_per_atom": 32, "band_gap_eV": 1.96, "magnetic_order": "ferromagnetic", "kind_of_order_is_decided_in_this_method": false}, "notes_on_the_results": {"notes": ["Both edges belong to the majority spin.", "The remaining notes are on the crystal's structure and ground state.", "The magnetic order is undecided, since the lowest states are too close to rank with confidence.", "The gap depends on the order: in r²SCAN+U and on the same k-points, another state, with opposed spins and no net moment, has a gap that is 0.06 eV wider."]}, "run_times": {"this_property": ["HSE06 single point with band energies (68 atoms, 8 k-points, bands at 7 k-points, spin-polarised): 73 s on 32 vCPUs (AMD EPYC)."]}}